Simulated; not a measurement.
{"formula": "AgAuGa2Se4", "space_group": "I-4", "property": "Pockels effect", "method": {"name": "r²SCAN perturbation theory for χ⁽²⁾, the Raman tensors and the Born charges, and r²SCAN+rVV10 finite displacements for the vibrations at Γ, in a clamped cell at 0 K and at low optical frequency", "program": "The DFT code, with our own scripts for combining those by Veithen, Gonze and Ghosez's formula", "known_error": "The error of these figures isn't known, since our tests against measurement counted no such run."}, "notes": ["The values leave out spin–orbit coupling.", "The remaining notes are on the crystal's structure and ground state.", "r²SCAN+rVV10 puts Cu's and Ag's filled d levels too high, so such a compound's gap is typically 0.6 to 1.1 eV too narrow, and can close."], "caution": "Some of these results are doubtful; see the notes after them.", "structure": {"cell": {"a": 5.934, "c": 11.039}, "sites": [["Ag", "2a", 0, 0, 0], ["Au", "2c", 0, 0.5, 0.25], ["Ga", "2b", 0, 0, 0.5], ["Ga", "2d", 0, 0.5, 0.75], ["Se", "8g", 0.2223, 0.2484, 0.6258]], "relaxed_in": "r²SCAN+rVV10", "starting_structure": "a calculated one from the Open Quantum Materials Database"}, "values": {"largest_r_pm_per_V": null, "largest_n3r_pm_per_V": null, "largest_n3r_over_the_permittivity_along_the_field_pm_per_V": null}, "ground_state": {"method": "r²SCAN+rVV10", "program": "dft", "energy_above_hull_meV_per_atom": 54, "magnetic_order": "none"}, "notes_on_the_results": {"notes": ["This run failed a check, so its figures are only in these notes, as calculated, and aren't given as values. In r²SCAN+rVV10 the gap is only 0.25 eV, under our limit of 0.3 eV, below which a response of third order may be far off. In r²SCAN+rVV10 the least direct gap is only 0.25 eV, under our limit of 0.7 eV, below which a response of third order depends strongly on the gap, and may not be converged. In r²SCAN+rVV10 the least direct gap is only 0.25 eV, under our limit of 0.3 eV, below which the response to a field may not be converged.", "No r is given. A vibration at Γ is imaginary, at 21i cm⁻¹, so in r²SCAN+rVV10 the crystal would distort, unless zero-point motion or heat holds it. The ions' response is given only at a minimum. That vibration's kinetic energy is 47% Au, 24% Ag and 24% Se.", "The electrons' response keeps r²SCAN's own gap, which is about 0.3 eV on its k-mesh, though a mesh can miss the band edges. Their part of r doesn't rest on the vibrations, and in its own best directions reaches 2.03 pm/V. Their refractive index at low frequency is 3.154 for light polarised across c and 3.201 along it."]}, "run_times": {"this_property": ["r²SCAN DFPT Raman tensors and χ⁽²⁾ with their ground state (8 atoms, 4×4×4 k-mesh, 8×8×8 k-mesh for the density and further k-points of its own for the field's response): 7.1 min on 16 vCPUs (AMD EPYC).", "r²SCAN+rVV10 finite-difference Γ-point phonons with their ground state, 2 runs (8 atoms): 2.5 min (200 k-points) and 7.8 min (800 k-points) on 16 vCPUs (Intel Xeon).", "r²SCAN DFPT permittivity and Born charges with their ground state (8 atoms, 200 k-points, further k-points of its own for the field's response): 2.6 min on 16 vCPUs (Intel Xeon).", "Together these used 5.3 vCPU-hours."]}}